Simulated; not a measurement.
{"formula": "NbCrGa", "space_group": "Amm2", "property": "electric field gradients and quadrupole couplings", "method": {"name": "r²SCAN", "program": "dft", "known_error": "In our tests on 74 crystals, none a known magnet or with a U, 83 quadrupole couplings lay typically 10% from the measured ones, but small ones can be far off, and in four salts with nearly degenerate d orbitals Fe's Mössbauer splittings were mostly 1.6 to 3 times too large."}, "notes": ["The gradients are for atoms at rest. Vzz is the tensor's principal value of largest size. A coupling is the size of eQVzz/h, for the isotope's tabulated quadrupole moment Q (Stone, IAEA, INDC(NDS)-0833, 2021). A site's number counts its element's sites in the structure's order.", "The remaining notes are on the crystal's structure and ground state.", "r²SCAN puts the magnetic metals Cr, Fe and Co too low in energy beside many of their compounds, so one that has been made can seem unstable, most of all where that element is among its competing phases.", "r²SCAN can give a metal moments that are too large, or that the real one lacks, and can choose the wrong order."], "caution": "Some of these results are doubtful; see the notes after them.", "values": {"sites": {"Nb1": {"Vzz_1e21_V_per_m2": 3.87, "asymmetry": 0.98, "isotope": "93Nb", "quadrupole_coupling_size_MHz": 29.9, "highest_NQR_line_MHz": 4.58}, "Nb2": {"Vzz_1e21_V_per_m2": 3.8, "asymmetry": 0.13, "isotope": "93Nb", "quadrupole_coupling_size_MHz": 29.4, "highest_NQR_line_MHz": 4.89}, "Cr1": {"Vzz_1e21_V_per_m2": 1.71, "asymmetry": 0.32, "isotope": "53Cr", "quadrupole_coupling_size_MHz": 6.2, "highest_NQR_line_MHz": 3.15}, "Cr2": {"Vzz_1e21_V_per_m2": 3.26, "asymmetry": 0.09, "isotope": "53Cr", "quadrupole_coupling_size_MHz": 11.8, "highest_NQR_line_MHz": 5.92}, "Ga1": {"Vzz_1e21_V_per_m2": -3.25, "asymmetry": 0.63, "Vzz_axis": "along c", "isotope": "69Ga", "quadrupole_coupling_size_MHz": 13.4, "highest_NQR_line_MHz": 7.14}, "Ga2": {"Vzz_1e21_V_per_m2": -6.96, "asymmetry": 0.45, "Vzz_axis": "along a", "isotope": "69Ga", "quadrupole_coupling_size_MHz": 28.8, "highest_NQR_line_MHz": 14.9}, "Ga3": {"Vzz_1e21_V_per_m2": -6.65, "asymmetry": 0.37, "Vzz_axis": "along a", "isotope": "69Ga", "quadrupole_coupling_size_MHz": 27.5, "highest_NQR_line_MHz": 14.1}}}, "structure": {"cell": {"a": 8.038, "b": 5.034, "c": 8.946}, "sites": [["Nb", "4c", 0.184, 0, 0], ["Nb", "4c", 0.3095, 0, 0.3388], ["Cr", "4c", 0.2394, 0, 0.6771], ["Cr", "4d", 0, 0.2409, 0.2494], ["Ga", "2a", 0, 0, 0.4944], ["Ga", "2b", 0.5, 0, 0.8416], ["Ga", "4e", 0.5, 0.2453, 0.0863]], "relaxed_in": "r²SCAN", "starting_structure": "a calculated one from the Alexandria database"}, "ground_state": {"method": "r²SCAN", "program": "dft", "energy_above_hull_meV_per_atom": 127, "magnetic_order": "antiferromagnetic"}, "notes_on_the_results": {"notes": ["By Löwdin's projections, Ga1's p orbital along the axis of Vzz holds 0.91 electrons, and the two across it 0.89 each on average; Ga2's p orbital along the axis of Vzz holds 0.96 electrons, and the two across it 0.75 each on average; Ga3's p orbital along the axis of Vzz holds 0.96 electrons, and the two across it 0.75 each on average. These counts move charge from anions to cations, so they compare only between sites with like neighbours, and to about 0.03 electron. In our tests such counts followed large changes of a gradient, but not always those of about 10%.", "At Nb1, Nb2, Cr1 and Cr2, a coarser mesh of k-points may change the gradient by up to a quarter, or by 0.04 × 10²¹ V/m² where it is small.", "The gradients are those of the magnetic state, whose order, uneven filling of the orbitals or slight distortion can give a site a gradient or an asymmetry that the structure's symmetry forbids. Where it makes a site's atoms differ, the largest is given. Vzz runs from −6.65 to −6.28 at Ga3 and from +2.88 to +3.26 at Cr2. An NQR line leaves out the hyperfine field of that order, which would split it.", "Where the asymmetry is near 1, Vzz's sign and axis say little.", "The remaining notes are on the crystal's structure and ground state.", "In its magnetic order, a distortion strains the crystal by up to 0.5% and shifts atoms by up to 0.03 Å, which is averaged out in the structure that is given."]}, "run_times": {"this_property": ["r²SCAN single point with electric field gradients, 2 runs (24 atoms, spin-polarised): 2.1 min (240 k-points) and 3.6 min (540 k-points) on 16 vCPUs (AMD EPYC).", "r²SCAN single point (24 atoms, 240 k-points, spin-polarised): 2.8 min on 16 vCPUs (AMD EPYC).", "Together these used 2.3 vCPU-hours."]}}